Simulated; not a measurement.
{"formula": "Zr3Au4", "space_group": "I4/mmm", "property": "Bader charges", "method": {"name": "r²SCAN, with Bader's analysis of the density", "program": "our DFT code", "known_error": "In our tests on over 100 crystals, our DFT code's and VASP's mean charges of an element differed by 0.01 e in the median, and by about 0.3 e at most, in perchlorates, where our DFT code's match a calculation with all the electrons."}, "notes": ["Sites are numbered by element in the order of the structure's list, and are given only where an element's atoms differ by 0.05 e or more.", "A Bader charge is not an oxidation state: in a salt it's usually smaller, and in an alloy it also counts how the atoms share the space.", "Our own script averages the atoms' charges, and gives any maximum of the density on a bond between two like atoms of a non-metal or metalloid to those atoms.", "Electrons between the atoms, as in an electride, count as an atom's unless the density has a maximum there.", "The values leave out spin–orbit coupling."], "values": {"mean_charges_e": {"Zr": 1.37, "Au": -0.99}, "charges_of_unlike_sites_e": {"Zr1": 1.81, "Zr2": 1.15, "Au1": -1.05, "Au2": -0.92}, "mean_basin_volumes_Å3": {"Zr": 15.5, "Au": 22.1}, "electrons_outside_the_atoms_per_formula_unit": 0.18}, "structure": {"cell": {"a": 3.556, "c": 21.497}, "sites": [["Zr", "2a", 0, 0, 0], ["Zr", "4e", 0, 0, 0.2943], ["Au", "4e", 0, 0, 0.1392], ["Au", "4e", 0, 0, 0.4322]], "relaxed_in": "r²SCAN", "starting_structure": "a calculated one from the Alexandria database"}, "ground_state": {"method": "r²SCAN", "program": "our DFT code", "energy_above_hull_meV_per_atom": 19, "magnetic_order": "none"}, "notes_on_the_results": {"notes": ["The density has maxima away from the nuclei, whose 0.18 electrons per formula unit belong to no atom."]}, "run_times": {"this_property": ["Our DFT code, r²SCAN single point with Bader charges (7 atoms, 675 k-points): 28 s on 4 vCPUs (AMD EPYC)."]}}